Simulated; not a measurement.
{"formula": "Ba3Ta2O8", "space_group": "R-3m", "property": "surface energy and band edges", "of": {"face": "(0 0 0 1)", "termination": "Ba, with 3 O at 0.71 Å beneath it as cut"}, "method": {"name": "r²SCAN on a slab, with HSE06 for the band edges that are marked so", "program": "dft", "known_error": "In our tests on ten faces, ionisation energies were on average 0.4 eV off in HSE06 and 0.8 in r²SCAN, and up to 1.1 and 1.7 too low (MgO), and seven faces' affinities 0.3 and 0.4 eV off on average, and up to 0.9 and 1.2; the surface energy is untested."}, "notes": ["The cut breaks 18.8 Ba–O (2.73 Å) bonds per nm², for the two new faces together.", "The slab is bare and stoichiometric. A learned potential (PET-OMat) chose its cut and starting positions, from which r²SCAN relaxed it, with its middle held. A reconstruction may have been missed.", "The values leave out spin–orbit coupling.", "The remaining notes are on the crystal's structure and ground state.", "In a wide-gap oxide of Ti, V, Nb, Ta, Mo or W, the gap in r²SCAN is typically 0 to 15% below the measured edge of absorption, by our tests."], "caution": "Some of these results are doubtful; see the notes after them.", "structure": {"cell": {"a": 6.073, "c": 21.344}, "sites": [["Ba", "3a", 0, 0, 0], ["Ba", "6c", 0, 0, 0.199], ["Ta", "6c", 0, 0, 0.4055], ["O", "6c", 0, 0, 0.3193], ["O", "18h", 0.1662, 0.8338, 0.5656]], "relaxed_in": "r²SCAN", "starting_structure": "a calculated one, made by putting other elements into a structure from the Materials Project or the Crystallography Open Database and relaxing it with the learned potential PET-OMat", "slab": {"atoms": 39, "thickness_A": 21.3, "surface_cell": {"a": 6.07, "b": 6.07, "gamma": 120.0}}}, "values": {"surface_energy_J_per_m2": 0.71, "ionisation_energy_eV": 4.76, "electron_affinity_eV": -0.46, "ionisation_energy_hse06_eV": 5.45, "electron_affinity_hse06_eV": -0.62, "tensile_surface_stress_averaged_over_directions_N_per_m": 0.8, "outer_atoms_move_out_from_slab_middle_A": {"Ba": -0.19}}, "ground_state": {"method": "r²SCAN", "program": "dft", "energy_above_hull_meV_per_atom": 51, "magnetic_order": "none"}, "notes_on_the_results": {"notes": ["The slab's lowest empty level lies 0.8 eV below the crystal's conduction band. It isn't counted as a state of the face, since it is bound by under 0.7 eV, if at all, and so probably spreads into the vacuum.", "The surface stress isn't converged with thickness: a thinner slab gives 1.2 N/m."]}, "run_times": {"this_property": ["The learned potential PET-OMat, first guess at the structure, which DFT may not use (13 atoms): 10 s on 4 vCPUs (AMD EPYC).", "The learned potential PET-OMat, screening and relaxations of candidate slabs, 3 runs (at most 128 atoms): from 2.7 min (1 face) to 12 min (14 faces) on 16 vCPUs, summing to 18 min.", "r²SCAN relaxation in a fixed cell, 2 runs (9 k-points, cell with vacuum): 22 s (26 atoms, 5 steps) and 2.6 min (52 atoms, 7 steps) on 4 vCPUs (Intel Xeon).", "r²SCAN relaxation in a fixed cell (78 atoms, 9 k-points, cell with vacuum, 7 steps): 49 s on 16 vCPUs (AMD EPYC).", "r²SCAN single point, 2 runs (8 k-points, cell with vacuum): 24 s (52 atoms) and 36 s (78 atoms) on 16 vCPUs (AMD EPYC).", "r²SCAN single point, 4 runs: from 6 s (13 atoms, 4×4×4 k-mesh) to 18 s (13 atoms, 72 k-points) on 4 vCPUs (AMD EPYC), summing to 47 s.", "r²SCAN single point with band energies, 3 runs (cell with vacuum): from 16 s (39 atoms, 16 k-points, bands at 7 k-points) to 77 s (78 atoms, 8 k-points, bands at 15 k-points) on 16 vCPUs (AMD EPYC), summing to 2.8 min.", "r²SCAN single point with band energies (13 atoms, 25 k-points, bands at 1 k-point): 5 s on 4 vCPUs (AMD EPYC).", "HSE06 single point with band energies (13 atoms, 25 k-points, bands at 2 k-points): 11 s on 16 vCPUs (AMD EPYC).", "r²SCAN single point, 3 runs (cell with vacuum): from 13 s (52 atoms, 4 k-points) to 33 s (65 atoms, 12 k-points) on 16 vCPUs (AMD EPYC), summing to 69 s.", "r²SCAN single point, 3 runs (cell with vacuum): from 12 s (26 atoms, 4 k-points) to 35 s (39 atoms, 4 k-points) on 4 vCPUs (AMD EPYC), summing to 78 s.", "HSE06 single point, 3 runs (4 k-points, cell with vacuum): from 14 s (26 atoms) to 64 s (52 atoms) on 16 vCPUs (AMD EPYC), summing to 1.9 min.", "r²SCAN relaxation in a fixed cell, 3 runs (9 k-points, cell with vacuum): from 15 s (39 atoms, 5 steps) to 73 s (65 atoms, 13 steps) on 16 vCPUs (AMD EPYC), summing to 2.0 min.", "r²SCAN single point with band energies (13 atoms, 36 k-points, bands at 1 k-point): 4 s on 4 vCPUs (AMD EPYC).", "Together these used 7.9 vCPU-hours.", "These runs were for 3 cuts of its faces together."]}}